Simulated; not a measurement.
{"formula": "MnZn13", "space_group": "C2/m", "property": "Bader charges", "method": {"name": "r²SCAN, with Bader's analysis of the density", "program": "our DFT code", "known_error": "In our tests on over 100 crystals, our DFT code's and VASP's mean charges of an element differed by 0.01 e in the median, and by about 0.3 e at most, in perchlorates, where our DFT code's match a calculation with all the electrons."}, "notes": ["Sites are numbered by element in the order of the structure's list, and are given only where an element's atoms differ by 0.05 e or more.", "A Bader charge is not an oxidation state: in a salt it's usually smaller, and in an alloy it also counts how the atoms share the space.", "Our own script averages the atoms' charges, and gives any maximum of the density on a bond between two like atoms of a non-metal or metalloid to those atoms.", "Electrons between the atoms, as in an electride, count as an atom's unless the density has a maximum there.", "The remaining notes are on the crystal's structure and ground state.", "r²SCAN can give a metal moments that are too large, or that the real one lacks, and can choose the wrong order."], "caution": "The crystal's structure or ground state is in some doubt; see the notes after the results.", "values": {"mean_charges_e": {"Mn": 0.2, "Zn": -0.02}, "charges_of_unlike_sites_e": {"Zn1": -0.14, "Zn2": 0.02, "Zn3": -0.13, "Zn4": 0.03, "Zn5": 0.0}, "mean_basin_volumes_Å3": {"Mn": 12.0, "Zn": 14.6}}, "structure": {"cell": {"a": 10.573, "b": 7.714, "c": 5.03, "beta": 100.21}, "sites": [["Mn", "2a", 0, 0, 0], ["Zn", "2c", 0, 0, 0.5], ["Zn", "4i", 0.2286, 0, 0.8788], ["Zn", "4i", 0.3853, 0, 0.5567], ["Zn", "8j", 0.0759, 0.2859, 0.8042], ["Zn", "8j", 0.176, 0.1852, 0.2996]], "relaxed_in": "r²SCAN", "starting_structure": "a calculated one from the Materials Project"}, "ground_state": {"method": "r²SCAN", "program": "our DFT code", "energy_above_hull_meV_per_atom": 11, "magnetic_order": "antiferromagnetic"}, "notes_on_the_results": {"notes": ["The remaining notes are on the crystal's structure and ground state.", "Learned potentials relaxed some other structures of this formula and put them higher, and DFT didn't calculate them, so one may still be lower."]}, "run_times": {"this_property": ["Our DFT code, r²SCAN single point with Bader charges (28 atoms, 256 k-points, spin-polarised): 1.9 min on 16 vCPUs (AMD EPYC)."]}}